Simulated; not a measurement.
{"formula": "Pd4AgZn5", "space_group": "P4/mmm", "property": "plasma frequency and Fermi velocity", "method": {"name": "r²SCAN", "program": "The DFT code and BoltzTraP2 26.3.1", "known_error": "In our tests on 28 metals, its plasma frequencies missed the measured ones by 13% in the median and were mostly too high, most of all in the magnets Fe and FeSn, at 1.7 and 2.6 times the measured."}, "notes": ["BoltzTraP2 interpolated the bands from 366 irreducible k-points. The sums over the Fermi surface are at 300 K, without spin–orbit coupling. The plasma frequency is Drude's, unscreened. All electrons are taken to have one mean free path λ, which isn't calculated. Correlations that make electrons heavier are left out."], "structure": {"cell": {"a": 2.896, "c": 17.02}, "sites": [["Pd", "2g", 0, 0, 0.2072], ["Pd", "2g", 0, 0, 0.4024], ["Ag", "1a", 0, 0, 0], ["Zn", "1d", 0.5, 0.5, 0.5], ["Zn", "2h", 0.5, 0.5, 0.1104], ["Zn", "2h", 0.5, 0.5, 0.3049]], "relaxed_in": "r²SCAN", "starting_structure": "a calculated one from the Alexandria database"}, "values": {"plasma_frequency_eV": 6.98, "rms_fermi_velocity_1e5_m_per_s": 10.4, "resistivity_times_mean_free_path_1e-16_ohm_m2": 11.3, "lowest_plasma_frequency_eV": 6.24, "highest_plasma_frequency_eV": 8.27, "resistivity_times_mean_free_path_along_best_axis_1e-16_ohm_m2": 9.19, "resistivity_times_mean_free_path_along_worst_axis_1e-16_ohm_m2": 12.8}, "ground_state": {"method": "r²SCAN", "program": "dft", "energy_above_hull_meV_per_atom": 15, "magnetic_order": "none"}, "notes_on_the_results": {"notes": ["The plasma frequency is 6.24 eV in the ab plane and 8.27 along c, with a root mean square of 6.98. On their own k-mesh, these sums have 0.25 states per eV and atom at the Fermi level.", "The resistivity times λ is 12.8 × 10⁻¹⁶ Ω m² in the ab plane and 9.19 along c, with a harmonic mean of 11.3."]}, "run_times": {"this_property": ["r²SCAN single point with band energies (10 atoms, 392 k-points, bands at 63 k-points): 20 s on 4 vCPUs (AMD EPYC).", "r²SCAN single point with band energies, 4 runs (10 atoms, 392 k-points): from 12 s (bands at 162 k-points) to 20 s (bands at 320 k-points) on 16 vCPUs (AMD EPYC), summing to 67 s.", "BoltzTraP2, band interpolation and Boltzmann transport, 3 runs (10 atoms, 10 bands): from 28 s (63 irreducible k-points) to 38 s (162 irreducible k-points) on 4 vCPUs (Intel Xeon), summing to 1.7 min.", "Together these used 26 vCPU-minutes."]}}